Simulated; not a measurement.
{"reaction": "InHBr2 → InHBr + Br", "what": "Loss of Br from dibromohydridoindium as a radical, in the gas", "about": "Each species is calculated as one uncharged molecule in vacuum, in its lowest form found, whatever its form in a real solid, liquid or vapour. Molecules are chosen to fill series, and some have never been made.", "series": ["Loss of Br from MHBr2 as a radical, in the gas", "Loss of X from InHX2 as a radical, in the gas", "Loss of Br from InBrₙH₃₋ₙ as a radical, in the gas"], "method": {"program": "The DFT code, in Gaussian basis sets, with all electrons and scalar relativity (X2C).", "structures": "Shapes, conformers and spins were searched with the learned potential OrbMol-v2. The lowest few of each spin were then relaxed in PBE0-D3(BJ), which also gave the harmonic vibrations. That used x2c-TZVPPall on C and H, and the energies' basis on other atoms.", "energies": "Single points on those structures, each with a search for lower electronic states, in x2c-TZVPPall (quadruple zeta from K on) with added diffuse functions, and with no counterpoise correction. Open shells are unrestricted, and so is a singlet where that lowers it. Each species has the spin that is lowest in ωB97M-V, which is the main method. ωB97M(2) is a double hybrid.", "CCSD(T)": "On restricted Hartree–Fock orbitals, in x2c-TZVPPall, plus MP2's change on going to x2c-QZVPPall with added diffuse functions. Hf to Hg instead have cc-pwCVTZ-PP and cc-pwCVQZ-PP, with core potentials. The valence is correlated, with any shells just under it, and the rest is frozen. It isn't extrapolated to a complete basis.", "thermal_terms": "An ideal gas at 1 bar, of rigid rotors with PBE0-D3(BJ)'s unscaled harmonic vibrations. The entropy of modes under about 100 cm⁻¹ is damped by Grimme's formula. Only one conformer counts, so entropies and free energies of floppy molecules are rough. All the methods share these terms, and the spin–orbit shift.", "charges_and_bond_orders": "Intrinsic charges and spin populations come from the DFT code's own form of intrinsic atomic orbitals, and bond orders are Wiberg–Mayer indices in similar orbitals.", "spin_orbit_coupling": "Its shift is that of self-consistent two-component PBE0, in a triple-zeta basis with spin–orbit core potentials on heavy atoms. A light degenerate radical has its first-order lowering instead, and a free F, Cl or Br atom has its hydride's shift plus that lowering (an atom's from the DFT code's built-in PBE atom)."}, "check_against_measurements": "This reaction counts as unchecked, as the check had too few cases like it. On 36 measured main-group bond enthalpies (nearly all to H, halogens or alkyls, and none of them to Ga or In), ωB97M-V is off by a mean of 10 kJ/mol (3.1%), and passes the marks that were set beforehand.", "check_of_the_search": "Of 139 random reactions that were searched again, with 2.5 times the effort and other random starts, 0 of 263 species and 2 of 32 saddles came out over 4 kJ/mol lower. The largest fall in a barrier was 41 kJ/mol (13%). The reaction enthalpies moved by a mean of 0.1 kJ/mol (0.04%). That leaves out 1 whose repeat hadn't ended.", "products_less_reactants": {"enthalpy_at_298_K_kJ_per_mol": {"ωB97M-V": 326.6, "PBE0-D3(BJ)": 327.7, "r²SCAN-D4": 327.5, "ωB97M(2)": 335.1, "CCSD(T)": 331.4}, "agreement": "The 5 values agree on its sign. They span 9 kJ/mol, or 3% of ωB97M-V's.", "its_parts_kJ_per_mol": {"ωB97M-V electronic energy": 346.4, "spin–orbit shift": -15.4, "PBE0-D3(BJ) zero-point energy": -6.6, "heating to 298 K": 2.2}, "PBE0-D3(BJ)_entropy_at_298_K_J_per_mol_K": 134, "ωB97M-V_Gibbs_energy_at_1_bar_kJ_per_mol": {"298 K": 287, "500 K": 259, "700 K": 231}, "D3(BJ)_dispersion's_part_of_PBE0's_value_kJ_per_mol": 4.7}, "the_broken_bond_in_PBE0-D3(BJ)": {"ligand": "Br", "distances_Å": {"In–Br": 2.452}, "bond_order": 0.99, "relaxed_force_constant_N_per_m": 183, "ligand's_intrinsic_charge_e": -0.31, "ligand's_Bader_charge_e": -0.52, "electronic_energy_to_part_the_unrelaxed_fragments_kJ_per_mol": 351, "their_relaxation_afterwards_kJ_per_mol": {"the rest": -5, "the ligand": 0}}, "ceilings_on_the_rate": {"method": "A rough ceiling, as no path was searched: the equilibrium constant, times the rate at which the two products would rejoin if every collision of hard spheres 5 Å across did so, and at most kT/h. A barrier to rejoining, a change of spin or the need to line up makes the real rate lower, perhaps by powers of ten. It's the forward rate alone, in the high-pressure limit, so a small molecule at a reactor's pressure can be far slower, and a surface far faster. The rates aren't checked against measurements, and an error of 10 kJ/mol changes one 8-fold at 300 °C. The methods share their entropies, whose error can be tenfold too, and isn't in the spread.", "200 °C": {"log10_of_the_rate_per_s": {"ωB97M-V": -19.3, "PBE0-D3(BJ)": -19.4, "r²SCAN-D4": -19.4, "ωB97M(2)": -20.2, "CCSD(T)": -19.8}, "spread_across_methods_in_powers_of_ten": 0.9, "in_ωB97M-V": {"set_by": "the products' parting", "ΔH_kJ_per_mol": 326, "log10_of_the_prefactor_of_exp(−ΔH/RT)_per_s": 16.8}}, "300 °C": {"log10_of_the_rate_per_s": {"ωB97M-V": -13.0, "PBE0-D3(BJ)": -13.1, "r²SCAN-D4": -13.1, "ωB97M(2)": -13.8, "CCSD(T)": -13.4}, "spread_across_methods_in_powers_of_ten": 0.8, "in_ωB97M-V": {"set_by": "the products' parting", "ΔH_kJ_per_mol": 326, "log10_of_the_prefactor_of_exp(−ΔH/RT)_per_s": 16.7}}, "400 °C": {"log10_of_the_rate_per_s": {"ωB97M-V": -8.6, "PBE0-D3(BJ)": -8.7, "r²SCAN-D4": -8.7, "ωB97M(2)": -9.2, "CCSD(T)": -9.0}, "spread_across_methods_in_powers_of_ten": 0.7, "in_ωB97M-V": {"set_by": "the products' parting", "ΔH_kJ_per_mol": 326, "log10_of_the_prefactor_of_exp(−ΔH/RT)_per_s": 16.7}}}, "species": [{"species": "InHBr2", "name": "dibromohydridoindium", "formula": "HBr2In", "spin": "singlet", "starts_relaxed": {"by the learned potential": 16, "by DFT, until clearly higher": 3}, "in_PBE0-D3(BJ)": {"bonds_to_the_centre": [{"ligand": "H", "count": 1, "distances_Å": {"In–H": 1.7}, "bond_order": 0.88, "relaxed_force_constant_N_per_m": 207, "ligand's_intrinsic_charge_e": -0.15}, {"ligand": "Br", "count": 2, "distances_Å": {"In–Br": 2.452}, "bond_order": 0.99, "relaxed_force_constant_N_per_m": 183, "ligand's_intrinsic_charge_e": -0.31}], "angles_degrees": {"Br–In–Br": [113], "Br–In–H": [123]}, "centre's_charge_e": {"intrinsic": 0.77, "Bader": 1.31}, "dipole_moment_D": 2.12, "highest_filled_level_eV": -8.34, "orbital_gap_eV": 6.31, "zero_point_energy_kJ_per_mol": 19.7, "entropy_at_298_K_J_per_mol_K": 333, "strongest_harmonic_infrared_bands_[cm⁻¹,km/mol]": [[246, 11], [266, 68], [364, 32], [460, 104], [1884, 108]], "atoms_Å": "In 0.000 0.000 0.000; H 0.451 -1.039 -1.268; Br -0.075 2.442 -0.215; Br -0.638 -0.790 2.232"}}, {"species": "InHBr", "name": "bromohydridoindium", "formula": "HBrIn", "spin": "doublet", "⟨S²⟩_in_ωB97M-V": 0.756, "starts_relaxed": {"by the learned potential": 8, "by DFT, until clearly higher": 3}, "in_PBE0-D3(BJ)": {"bonds_to_the_centre": [{"ligand": "H", "count": 1, "distances_Å": {"In–H": 1.773}, "bond_order": 0.88, "relaxed_force_constant_N_per_m": 142, "ligand's_intrinsic_charge_e": -0.15}, {"ligand": "Br", "count": 1, "distances_Å": {"In–Br": 2.506}, "bond_order": 1.02, "relaxed_force_constant_N_per_m": 151, "ligand's_intrinsic_charge_e": -0.34}], "angles_degrees": {"Br–In–H": [116]}, "centre's_charge_e": {"intrinsic": 0.49, "Bader": 0.85}, "centre's_intrinsic_spin_population": 0.67, "dipole_moment_D": 2.66, "highest_filled_level_eV": -6.22, "orbital_gap_eV": 2.79, "zero_point_energy_kJ_per_mol": 13.1, "entropy_at_298_K_J_per_mol_K": 292, "strongest_harmonic_infrared_bands_[cm⁻¹,km/mol]": [[233, 30], [402, 37], [1553, 163]], "atoms_Å": "In 0.000 0.000 0.000; H -1.655 -0.469 0.428; Br 1.234 -1.565 -1.520"}}, {"species": "Br", "name": "bromine atom", "formula": "Br", "smiles": "[Br]", "spin": "doublet", "⟨S²⟩_in_ωB97M-V": 0.752}], "run_times": ["search over shapes, conformers and spins, with the learned potential OrbMol-v2, 2 runs (3 to 4 atoms): 10 to 15 s each on 4 vCPUs (AMD EPYC).", "PBE0-D3(BJ) relaxations and vibrations, in the DFT code, 3 runs (1 to 4 atoms): 7 to 203 s each on 4 vCPUs (AMD EPYC, Intel Xeon).", "single points in four functionals, with PBE0's charges and bond orders, in the DFT code, 3 runs (1 to 4 atoms): 12 to 70 s each on 4 vCPUs (AMD EPYC, Intel Xeon).", "PBE0 single points without and with spin–orbit coupling, in the DFT code, 3 runs (2 to 4 atoms): 3 to 30 s each on 4 vCPUs (AMD EPYC).", "CCSD(T) in a triple-zeta basis, and MP2 in a quadruple-zeta one, in the DFT code, 2 runs (3 to 4 atoms): 17 to 20 s each on 8 vCPUs (AMD EPYC).", "CCSD(T) in a triple-zeta basis, and MP2 in a quadruple-zeta one, in the DFT code (1 atoms): 4 s on 4 vCPUs (AMD EPYC).", "PBE0-D3(BJ) single points of the two unrelaxed fragments, in the DFT code (3 atoms): 12 s on 4 vCPUs (AMD EPYC)."]}